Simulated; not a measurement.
{"formula": "BiMnSe3", "space_group": "P2_1/m", "property": "magnetic moments under pressure", "method": {"name": "r²SCAN+rVV10, from cells of slightly less and more volume with the shape and atoms relaxed, at 0 K", "program": "dft", "known_error": "In our tests of r²SCAN on three strongly magnetic metals, the net moment's fall with pressure was within 12% of the measured one in two of them, but three times too small in YFe₂, and in 29 crystals whose d ln m/d ln V was 1 or more, another meta-GGA found no magnetic order in half, and typically differed by a factor of two in the rest."}, "notes": ["The values leave out spin–orbit coupling.", "The remaining notes are on the crystal's structure and ground state.", "Without a U, r²SCAN+rVV10 can turn an insulating sulfide or selenide with moments into a metal, as r²SCAN did GaV₄S₈ in our tests, though most such metals had no gap in HSE06 either.", "r²SCAN+rVV10 can give a metal moments that are too large, or that the real one lacks, and can choose the wrong order."], "caution": "Some of these results are doubtful; see the notes after them.", "structure": {"cell": {"a": 6.379, "b": 3.922, "c": 10.142, "beta": 95.36}, "sites": [["Bi", "2e", 0.1635, 0.25, 0.1473], ["Mn", "2e", 0.2679, 0.25, 0.5122], ["Se", "2e", 0.553, 0.25, 0.356], ["Se", "2e", 0.7396, 0.25, 0.0385], ["Se", "2e", 0.9379, 0.25, 0.6337]], "relaxed_in": "r²SCAN+rVV10", "starting_structure": "a calculated one from the Alexandria database"}, "values": {"log_moment_slope_with_log_volume": 0.34, "hydrostatic_bulk_modulus_GPa": 42.3}, "ground_state": {"method": "r²SCAN+rVV10", "program": "dft", "energy_above_hull_meV_per_atom": 62, "magnetic_order": "ferromagnetic"}, "notes_on_the_results": {"notes": ["With 2% less and more volume (steps of 0.02 in ln V), and the shape and atoms relaxed, in the same magnetic order, the pressure changes by +0.90 and −0.79 GPa, which is a bulk modulus of 42.3 GPa. Each 1% of volume changes a by 0.41%, b by 0.32% and c by 0.30%, and the angles too.", "The integral of the spin density's size, which is 0.92 μB per atom, changes by −0.69% when squeezed and by +0.68% when stretched, so d ln m/d ln V is 0.34. The net moment doesn't change.", "In this method a strain lowers the structure's energy, so it is mechanically unstable, and these results are for it with its symmetry kept."]}, "run_times": {"this_property": ["r²SCAN+rVV10 relaxation in a fixed cell, 9 runs (10 atoms, 396 k-points, spin-polarised): from 49 s (3 steps) to 98 s (6 steps) on 16 vCPUs, summing to 9.8 min."]}}